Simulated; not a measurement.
{"material": "amorphous Si₆₄C₂₉O₇ at 2.610 g/cm³", "family": "covalent amorphous films", "design": {"base": "Si", "second": "O", "second_percent": 7, "third": "C", "third_percent": 29, "fourth": null, "fourth_percent": 0, "packing": 105}, "nominal_atomic_percent": {"C": 29.0, "O": 7.0, "Si": 64.0}, "method": "One cell of this glass, which learned potentials quenched from the melt and DFT then relaxed. One cell's values scatter about the glass's. Springs hindered gas molecules from forming while it was hot, and O from bonding to C or H. The density is an input. So fast a quench leaves far more dangling bonds than a real film has, and the composition may really crystallise or unmix. VASP then calculated the cells in r²SCAN+rVV10 at one k-point, without spin. A cell counts as relaxed if no force is over 0.15 eV/Å. A learned potential proposes how the ions follow a strain or a field, and directions in which it slides are pinned. That can leave one cell's modulus a fifth too high. The moduli are Voigt's averages, an upper bound. Neighbours are counted within 0.4 Å of the sum of their covalent radii but not across four-membered rings, and their means are over the atoms other than hydrogen. The mean bond length averages each kind of bond's median, and leaves out bonds to hydrogen. The formation energy is from the elements' crystals and molecules, whose runs had their own cutoff and k-meshes, with no correction. The electrons' responses are plain r²SCAN's. The spectrum is of independent electrons on a finer mesh, with the empty bands raised by HSE06's shift. The index is at 633 nm, from ε∞ in a finite field, with that spectrum's dispersion. A defect's absorption can pull a cell's index below √ε∞.", "check_against_measurements": {"summary": "Against measurements on deposited films, at their measured densities, this method's mean error, and its root-mean-square error in a change, were: Young's modulus 15% high and 31% (9 cases, and 4 with no value); index 31% high and 76% (10 cases, and 7 with no value); dielectric constant κ 4% low and 23% (13 cases, and 1 with no value). Over amorphous materials of all sorts, they were 1% high and 2% for 50 bond lengths, and 1% high and 13% for 53 coordination numbers. The index did no better than predicting no change. No formation energy or thermal conductivity was compared.", "properties": {"Young's modulus": {"bar": "missed, with an error in a change of 31%, against a bar of 22% and 143% for predicting no change", "least_change_taken_as_resolved": "37%"}, "dielectric constant κ": {"bar": "missed, with an error in a change of 23%, against a bar of 15% and 40% for predicting no change", "least_change_taken_as_resolved": "27%"}, "mean bond length": {"bar": "missed, with an error in a change of 2.7% among films, against a bar of 2% and 22% for predicting no change", "least_change_taken_as_resolved": "4%"}, "mean coordination number": {"bar": "missed, with an error in a change of 13% (15% among films), against a bar of 10% and 69% for predicting no change", "least_change_taken_as_resolved": "17%"}}, "failed": {"refractive index": "an error in a change of 76%, against a bar of 3.5% and 18% for predicting no change"}}, "atoms_in_the_cell": {"C": 29, "O": 7, "Si": 64}, "density_g_per_cm3": 2.61, "youngs_modulus_gpa": 161.541, "mean_coordination": 3.78, "mean_bond_length_angstrom": 2.045, "formation_energy_ev_per_atom": -0.055, "pressure_gpa": -2.708, "bulk_modulus_gpa": 93.692, "shear_modulus_gpa": 66.607, "failures": [], "structure_from_the_learned_potential": {"cubic_cell_side_angstrom": 11.283, "positions_angstrom": {"C": [[2.014, 10.758, 10.758], [4.045, 1.575, 9.594], [4.158, 4.486, 2.645], [10.913, 2.673, 2.003], [1.233, 4.618, 3.576], [6.557, 10.868, 2.478], [2.938, 11.168, 5.792], [2.381, 2.549, 0.946], [2.149, 2.2, 3.967], [0.018, 10.015, 6.785], [4.971, 4.459, 11.008], [5.017, 10.388, 11.251], [5.076, 1.172, 4.609], [9.102, 0.693, 7.53], [1.109, 1.173, 8.059], [5.352, 2.017, 0.949], [5.853, 0.378, 7.403], [6.704, 3.226, 8.396], [10.904, 2.011, 5.108], [9.983, 3.54, 7.63], [6.632, 9.063, 9.011], [7.19, 0.743, 10.077], [0.122, 4.395, 10.541], [0.661, 11.177, 2.352], [4.72, 8.621, 6.765], [10.224, 10.778, 9.71], [7.682, 2.283, 5.646], [4.705, 9.392, 4.212], [3.493, 11.27, 2.353]], "O": [[7.73, 9.655, 0.265], [0.358, 1.621, 10.697], [3.624, 2.292, 6.958], [2.41, 3.707, 8.917], [3.922, 10.177, 8.717], [7.29, 10.739, 5.276], [9.32, 2.402, 10.034]], "Si": [[7.06, 2.079, 0.146], [2.583, 3.472, 2.676], [3.662, 9.404, 2.659], [10.587, 1.831, 7.038], [7.47, 3.44, 2.495], [10.128, 6.655, 6.559], [11.145, 5.788, 0.596], [9.723, 7.155, 8.818], [5.17, 0.258, 1.511], [9.209, 1.706, 2.094], [5.349, 9.889, 7.911], [8.134, 5.824, 9.987], [3.69, 6.389, 2.194], [3.923, 5.948, 5.639], [8.355, 7.568, 2.576], [1.641, 8.24, 4.797], [3.983, 2.681, 11.117], [0.472, 1.487, 3.404], [6.874, 6.465, 4.14], [0.108, 4.71, 7.016], [1.365, 11.142, 6.779], [0.629, 2.884, 0.373], [8.249, 8.686, 8.099], [5.438, 3.858, 1.46], [10.366, 9.368, 11.023], [9.023, 4.603, 3.774], [10.874, 8.675, 5.636], [5.299, 7.876, 5.101], [4.297, 7.058, 7.725], [8.921, 0.905, 9.421], [9.855, 3.872, 9.5], [2.085, 0.455, 1.222], [1.104, 9.249, 2.744], [5.928, 1.595, 8.837], [1.027, 3.388, 5.047], [3.735, 11.04, 10.101], [1.466, 8.856, 10.707], [4.419, 0.982, 6.331], [9.159, 2.372, 4.458], [4.903, 8.628, 0.843], [0.628, 0.356, 9.743], [2.606, 6.992, 9.476], [2.751, 2.217, 8.354], [6.126, 7.194, 9.349], [9.888, 10.321, 7.895], [7.513, 0.623, 6.461], [10.172, 10.721, 1.831], [4.41, 6.355, 10.948], [9.976, 8.994, 3.453], [3.325, 0.819, 4.042], [6.273, 2.602, 4.423], [10.963, 4.509, 2.556], [7.943, 3.562, 7.063], [1.595, 7.359, 1.221], [8.241, 5.576, 5.773], [1.306, 4.951, 9.109], [6.601, 4.008, 10.059], [7.024, 9.289, 1.75], [6.684, 10.287, 10.456], [2.178, 6.153, 4.066], [5.23, 4.681, 4.209], [3.466, 9.408, 5.602], [9.287, 7.155, 0.357], [6.017, 10.819, 4.176]]}}, "structure_relaxed_by_dft": {"cubic_cell_side_angstrom": 11.283, "positions_angstrom": {"C": [[2.008, 10.776, 10.764], [4.04, 1.591, 9.593], [4.185, 4.471, 2.681], [10.93, 2.632, 2.023], [1.267, 4.624, 3.584], [6.595, 10.897, 2.5], [2.921, 11.188, 5.791], [2.399, 2.549, 0.956], [2.176, 2.2, 3.983], [0.017, 9.978, 6.827], [4.953, 4.497, 11.031], [5.02, 10.446, 11.259], [5.084, 1.156, 4.614], [9.109, 0.704, 7.541], [1.097, 1.178, 8.054], [5.343, 2.029, 0.945], [5.848, 0.395, 7.4], [6.652, 3.27, 8.362], [10.938, 1.995, 5.13], [10.005, 3.539, 7.642], [6.578, 9.123, 9.044], [7.182, 0.775, 10.061], [0.17, 4.408, 10.565], [0.703, 11.15, 2.39], [4.7, 8.666, 6.764], [10.212, 10.776, 9.727], [7.697, 2.262, 5.632], [4.695, 9.382, 4.208], [3.507, 11.261, 2.348]], "O": [[7.749, 9.71, 0.272], [0.358, 1.642, 10.693], [3.618, 2.307, 6.95], [2.456, 3.711, 8.937], [3.877, 10.214, 8.712], [7.302, 10.711, 5.299], [9.318, 2.398, 10.064]], "Si": [[7.005, 2.126, 0.084], [2.608, 3.46, 2.687], [3.69, 9.393, 2.648], [10.608, 1.827, 7.063], [7.469, 3.393, 2.48], [10.221, 6.551, 6.425], [11.185, 5.793, 0.63], [8.975, 6.884, 8.313], [5.19, 0.281, 1.526], [9.245, 1.639, 2.142], [5.309, 9.933, 7.915], [8.229, 5.668, 10.116], [3.769, 6.364, 2.254], [3.928, 5.938, 5.669], [8.32, 7.548, 2.536], [1.639, 8.218, 4.845], [3.969, 2.696, 11.11], [0.503, 1.471, 3.433], [6.873, 6.492, 4.15], [0.167, 4.667, 7.049], [1.358, 11.133, 6.787], [0.649, 2.88, 0.395], [8.102, 8.838, 7.988], [5.446, 3.852, 1.467], [10.37, 9.386, 11.048], [9.023, 4.56, 3.742], [10.859, 8.654, 5.656], [5.285, 7.874, 5.124], [4.281, 7.094, 7.713], [8.913, 0.913, 9.425], [9.884, 3.857, 9.528], [2.103, 0.461, 1.223], [1.216, 9.254, 2.769], [5.911, 1.616, 8.812], [1.071, 3.384, 5.051], [3.734, 11.069, 10.109], [1.475, 8.863, 10.724], [4.419, 0.996, 6.327], [9.193, 2.358, 4.47], [4.868, 8.675, 0.759], [0.628, 0.37, 9.746], [2.609, 7.01, 9.474], [2.754, 2.213, 8.356], [6.074, 7.248, 9.336], [9.882, 10.331, 7.913], [7.52, 0.618, 6.465], [10.226, 10.681, 1.839], [4.427, 6.453, 11.004], [9.986, 8.933, 3.441], [3.339, 0.802, 4.047], [6.281, 2.578, 4.42], [10.984, 4.478, 2.58], [7.933, 3.554, 7.05], [1.69, 7.325, 1.183], [8.257, 5.533, 5.728], [1.353, 4.939, 9.132], [6.54, 4.061, 10.022], [6.992, 9.311, 1.732], [6.678, 10.34, 10.469], [2.211, 6.17, 4.063], [5.246, 4.663, 4.265], [3.46, 9.441, 5.602], [9.305, 7.172, 0.353], [6.035, 10.812, 4.185]]}}, "run_times": ["melt and quenches on learned NEPs in LAMMPS, and an anneal on PET-MAD-S 1.6, 6 runs (100 atoms): 3,267 to 4,605 s each on 4 vCPUs (AMD EPYC, Intel Xeon).", "r²SCAN+rVV10 relaxation in VASP, 6 runs (100 atoms): 281 to 550 s each on 16 vCPUs (AMD EPYC, Intel Xeon).", "r²SCAN response to a field in VASP, 3 runs (100 atoms): 1,074 to 1,686 s each on 16 vCPUs (AMD EPYC, Intel Xeon).", "r²SCAN+rVV10 force constants in VASP, 3 runs (100 atoms): 410 to 743 s each on 16 vCPUs (AMD EPYC, Intel Xeon).", "r²SCAN+rVV10 elastic constants in VASP, 6 runs (100 atoms): 646 to 1,112 s each on 16 vCPUs (AMD EPYC, Intel Xeon).", "HSE06 levels in VASP, 4 runs (100 atoms): 109 to 145 s each on 16 vCPUs (AMD EPYC, Intel Xeon).", "r²SCAN optical spectrum in VASP, 4 runs (100 atoms): 263 to 665 s each on 16 vCPUs (AMD EPYC, Intel Xeon).", "r²SCAN response to a field in VASP, with no result: 52 s on 16 vCPUs (AMD EPYC)."]}